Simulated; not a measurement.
{"formula": "YScGaGe", "space_group": "Amm2", "property": "orbital make-up of the electronic states", "method": {"name": "r²SCAN, with Löwdin's projections of the states", "program": "our DFT code", "known_error": "In our tests on 61 crystals, our DFT code and VASP agreed within 0.05 eV on a centre and 1 point on a share nine times in ten, but another choice of orbitals often changes a share by 10 to 60% of itself, and typically moves a centre by 0.1 eV, or by 0.3 for an early metal's d and 0.7 for a metal's p."}, "notes": ["Our DFT code projects the states on free atoms' orbitals, made orthogonal by Löwdin's method, and our own script averages over energy, so counts and shares are approximate.", "A shell's centre is the mean energy of the middle 80% of its filled states, over all its element's atoms, and its marks are the means around their 10% and 90% points. Its count includes its share of the bonds, so a formally empty shell has one too.", "Energies are from the Fermi level, and states are counted down to −17 eV. A shell may have gaps between its marks, so its centre is a mean and needn't be a level. Weight in a distant band can pull a mark far out, and the centre too.", "Densities of states are of both spins, and are converged to about 5%, except beside narrow peaks and in dips. Those at the Fermi level are averaged over about 0.1 eV, so beside a steep edge they take in its tail.", "The rest of the states lies in shells that aren't named, such as most elements' outer s, or in no orbital, as between the atoms. Most metals' empty p shells aren't projected on, so their neighbours' counts and shares take in part of that weight.", "The d shells of Y and Sc are wide enough to take in part of the neighbours' states, so their weight in the filled states and at the Fermi level can be too high."], "caution": "The crystal's structure or ground state is in some doubt; see the notes after the results.", "structure": {"cell": {"a": 3.903, "b": 4.187, "c": 10.476}, "sites": [["Y", "2a", 0, 0, 0], ["Sc", "2b", 0.5, 0, 0.2785], ["Ga", "2b", 0.5, 0, 0.563], ["Ge", "2a", 0, 0, 0.722]], "relaxed_in": "r²SCAN", "starting_structure": "a calculated one from the Alexandria database"}, "values": {"filled_shells": {"Y 4d": {"electrons_per_atom": 2.2, "centre_eV": -1.96, "lower_mark_eV": -6.6, "upper_mark_eV": -0.3}, "Sc 3d": {"electrons_per_atom": 1.7, "centre_eV": -1.45, "lower_mark_eV": -5.2, "upper_mark_eV": -0.2}, "Ga 4s": {"electrons_per_atom": 1.1, "centre_eV": -6.45, "lower_mark_eV": -9.8, "upper_mark_eV": -3.1}, "Ga 4p": {"electrons_per_atom": 2.4, "centre_eV": -2.37, "lower_mark_eV": -7.2, "upper_mark_eV": -0.7}, "Ge 4s": {"electrons_per_atom": 1.3, "centre_eV": -8.71, "lower_mark_eV": -10.1, "upper_mark_eV": -4.9}, "Ge 4p": {"electrons_per_atom": 3.1, "centre_eV": -2.66, "lower_mark_eV": -5.7, "upper_mark_eV": -1.2}}, "states_at_the_fermi_level_per_eV_per_atom": 0.4, "mean_states_per_eV_per_atom_in_ranges_from_the_fermi_level": {"−1.5 to 0 eV": 0.59, "−0.3 to 0 eV": 0.59, "0 to 0.3 eV": 0.45, "0 to 1.5 eV": 0.53}, "shares_at_the_fermi_level_percent": {"Sc 3d": 39, "Y 4d": 36, "Ga 4p": 12, "Ge 4p": 7, "Ga 4s": 1, "the rest": 4}, "states_at_the_fermi_level_per_eV_per_atom_of_its_element": {"Y 4d": 0.58, "Sc 3d": 0.62, "Ga 4s": 0.009, "Ga 4p": 0.2, "Ge 4s": 0.004, "Ge 4p": 0.12}}, "ground_state": {"method": "r²SCAN", "program": "our DFT code", "energy_above_hull_meV_per_atom": 53, "magnetic_order": "antiferromagnetic"}, "notes_on_the_results": {"notes": ["Within 1.5 eV of the Fermi level the density of states, per eV and atom and averaged over about 0.1 eV, is highest (1.07) at the lower end of that range. Within 1.5 eV of the Fermi level it is lowest (0.35) at −0.85 eV.", "The remaining notes are on the crystal's structure and ground state.", "Only some starts reach its moments, and DFT often gives such a metal moments that the real one lacks, so this one's may not be real."]}, "run_times": {"this_property": ["Our DFT code, r²SCAN single point with density of states (8 atoms, 324 k-points, 1,904-point k-mesh for the density of states, spin-polarised): 50 s on 16 vCPUs (AMD EPYC)."]}}